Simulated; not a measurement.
{"material": "Hf₂Ga on H-terminated diamond(001)", "family": "contacts to diamond", "design": {"semiconductor": "diamond", "face": "(001)", "contact": "Hf2Ga", "termination": "H"}, "name": "Hf₂Ga on H-terminated diamond(001)", "semiconductor": "diamond", "semiconductor_face": "(001)", "contact": "Hf2Ga", "contact_structure": "relaxed from COD 1524524", "contact_space_group": "I4/mcm", "spin": "none, so any magnetic order is left out", "terminating_element": "H", "segregated_element": null, "method": "Periodic cells of alternating semiconductor and contact, each with two interfaces and its own orientation of the contact, which takes the strain. The learned potential PET-MAD chose each cell's endings and arrangement. Our DFT code then relaxed all but the semiconductor's middle in r²SCAN (PAW, 480 eV). A barrier joins r²SCAN's Fermi level to the bulk's HSE06 band edges through the electrostatic potential in that middle, with spin–orbit coupling in the valence edge. It and the interface energy are means of the cell's two interfaces. The interface energy is against the bulk semiconductor and the strained contact, whose strain energy is the learned potential's, at the chemical potentials given, which are in the middle of any range that is left free, and against the pure element for any added atoms. That with no reservoir has each cell at the potentials that favour it least, of those that the two crystals allow. A relaxation has settled once its forces are under 0.12 eV/Å and the next step promises under 0.03 eV, or once they are under 0.35 eV/Å and two steps have gained under 0.03 eV.", "check_against_measurements": {"summary": "This method failed its comparison with measurements on such contacts. Against published hole barriers of 38 contacts on bare or terminated diamond, it was 0.62 eV off (root mean square), and 0.31 eV too high on average. The difference between two contacts or terminations was 0.66 eV off, which ties with the 0.67 eV of predicting none. Compounds and interface energies are unchecked. That comparison came before terminated faces were made to keep their order, and a rerun of most of those cases was no better. The calculated gap is 5.30 eV, against a measured 5.47 (as quoted by Baumann and Nemanich, Journal of Applied Physics 83, 2072, 1998). So these values are this method's, and aren't known to be a real contact's.", "properties": {}}, "notes": ["with one cell, the barrier is that of the arrangement found, and another search could give a different one", "every interface is clean and at 0 K; the search lets the outer 3 to 4 Å of each crystal mix, which for a reactive metal can take up most or all of the contact, as that may be only 11 Å thick", "the search is short and can miss the lowest arrangement, and the barriers have no image lowering or band bending", "the k-mesh is shifted to leave out the zone's centre, so states at a band's very edge aren't sampled; a negative barrier means that the Fermi level lies in the band, and its size is rough", "VASP supplied the band edges' small steps from the k-mesh to the true extrema, and the spin–orbit shift", "each face has one terminating atom for each of its outer atoms, and the search favoured arrangements that keep that layer on it under the contact"], "electron_barrier_eV": 4.09, "hole_barrier_eV": 1.21, "hse06_band_gap_eV": 5.3, "interface_energy_J_per_m2": 1.93, "interface_energy_with_no_reservoir_J_per_m2": 2.15, "values_are": "means over the cells", "cells_without_a_result": 0, "barrier_standard_error_eV": 0.14, "barrier_standard_error_is": "from the 0.14 eV by which such a contact's cells usually scatter", "chemical_potentials_against_the_elements_eV": {"C": 0.0, "Hf": -0.35, "Ga": -0.7}, "cells": [{"contact_face": "(110)", "contact_strains_percent": [6.6, -4.4], "area_angstrom2": 25.4, "formula": "C88H8Ga6Hf10", "electron_barrier_eV": 4.09, "hole_barrier_eV": 1.21, "interface_energy_J_per_m2": 1.93, "k_mesh": [6, 6, 1], "largest_force_eV_per_angstrom": 0.244, "relaxation_settled": true, "thickest_mixed_layer_angstrom": 0.0, "contact_atoms": 16, "contact_atoms_over_3.6_angstrom_from_the_semiconductors": 14, "structure_from_the_learned_potential": {"lattice_angstrom": [[-5.035, 0.0, 0.0], [-2.518, -5.035, 0.0], [1.278, -2.521, 35.288]], "species": ["Hf", "Hf", "Hf", "Ga", "Ga", "Hf", "H", "H", "H", "H", "C", "C", "C", "C", "C", "C", "C", "C", "C", "C", "C", "C", "C", "C", "C", "C", "C", "C", "C", "C", "C", "C", "C", "C", "C", "C", "C", "C", "C", "C", "C", "C", "C", "C", "C", "C", "C", "C", "C", "C", "C", "C", "C", "C", "C", "C", "C", "C", "C", "C", "C", "C", "C", "C", "C", "C", "C", "C", "C", "C", "C", "C", "C", "C", "C", "C", "C", "C", "C", "C", "C", "C", "C", "C", "C", "C", "C", "C", "C", "C", "C", "C", "C", "C", "C", "C", "C", "C", "H", "H", "H", "H", "Hf", "Ga", "Ga", "Hf", "Hf", "Hf", "Hf", "Ga", "Ga", "Hf"], "cartesian_positions_angstrom": [[-5.046, -3.576, -15.733], [-2.523, -1.446, -15.734], [-2.528, -5.031, -14.317], [-3.784, -2.512, -13.393], [-1.268, -2.516, -13.388], [-5.049, -5.033, -12.76], [-2.516, -3.775, -10.709], [-5.035, -1.262, -10.705], [-5.027, -3.69, -10.689], [-2.507, -1.341, -10.689], [-2.516, -4.222, -9.712], [-5.034, -0.808, -9.711], [-2.516, -0.813, -9.71], [-5.033, -4.221, -9.711], [-3.777, -1.167, -8.903], [-1.255, -1.165, -8.903], [-3.772, -3.871, -8.901], [-6.296, -3.874, -8.898], [-3.778, -2.519, -8.091], [-1.257, -2.518, -8.092], [-6.294, -5.04, -7.91], [-3.777, -5.035, -7.911], [-5.036, -2.517, -7.168], [-2.517, -2.526, -7.168], [-5.034, -5.036, -7.061], [-7.554, -5.032, -7.06], [-5.034, -3.76, -6.225], [-2.521, -3.764, -6.22], [-2.516, -1.278, -6.227], [-5.033, -1.273, -6.227], [-6.294, -3.763, -5.336], [-3.778, -3.766, -5.33], [-1.257, -1.274, -5.337], [-3.774, -1.272, -5.336], [-6.294, -5.036, -4.451], [-3.777, -5.041, -4.45], [-3.776, -2.515, -4.442], [-1.259, -2.517, -4.443], [-2.518, -5.036, -3.561], [-5.036, -5.036, -3.561], [-5.036, -2.518, -3.561], [-2.518, -2.518, -3.561], [-2.518, -3.777, -2.67], [-5.036, -3.777, -2.67], [-5.036, -1.259, -2.67], [-2.518, -1.259, -2.67], [-3.777, -1.259, -1.78], [-1.259, -1.259, -1.78], [-3.777, -3.777, -1.78], [-6.294, -3.777, -1.78], [-6.294, -5.036, -0.89], [-3.777, -5.036, -0.89], [-3.777, -2.518, -0.89], [-1.259, -2.518, -0.89], [-2.518, -2.518, 0.0], [-5.036, -2.518, 0.0], [-2.518, -5.036, 0.0], [-2.518, 0.0, 0.0], [-2.518, -1.259, 0.89], [-5.036, -1.259, 0.89], [-2.518, -3.777, 0.89], [-5.036, -3.777, 0.89], [-6.294, -3.777, 1.78], [-3.777, -3.777, 1.78], [-3.777, -1.259, 1.78], [-1.259, -1.259, 1.78], [-1.259, -2.518, 2.67], [-3.777, -2.518, 2.67], [-3.777, 0.0, 2.67], [-1.259, 0.0, 2.67], [-5.036, -5.036, 3.561], [-2.518, -5.036, 3.561], [-2.518, -2.518, 3.561], [-5.036, -2.518, 3.561], [-5.037, -3.792, 4.452], [-2.517, -1.245, 4.45], [-5.039, -1.245, 4.449], [-2.518, -3.789, 4.451], [-1.259, -1.244, 5.337], [-3.778, -1.248, 5.335], [-6.296, -3.789, 5.342], [-3.777, -3.788, 5.339], [-1.261, -2.515, 6.181], [-3.779, -2.517, 6.178], [-1.26, 0.0, 6.281], [-3.779, -0.002, 6.282], [-5.036, -2.517, 7.031], [-2.522, -2.516, 7.029], [-5.037, -0.002, 7.214], [-2.519, 0.001, 7.206], [-5.042, -3.684, 8.019], [-2.515, -3.682, 8.016], [-5.041, -1.354, 8.023], [-2.517, -1.349, 8.018], [-3.778, -3.333, 8.828], [-3.779, -1.704, 8.83], [-6.295, -3.327, 8.833], [-1.262, -1.708, 8.833], [-3.78, -3.864, 9.806], [-3.786, -1.172, 9.808], [-6.291, -3.76, 9.837], [-1.256, -1.265, 9.832], [-3.778, -2.511, 11.881], [-2.513, -5.035, 12.52], [-5.033, -5.028, 12.524], [-1.257, -2.512, 13.432], [-3.773, -1.061, 14.86], [-3.768, -3.968, 14.859], [-1.252, -2.51, 16.361], [-5.024, -5.03, 17.204], [-2.506, -5.029, 17.207], [-3.768, -2.511, 18.042]]}, "structure_relaxed_in_r2scan": {"lattice_angstrom": [[-5.035, 0.0, 0.0], [-2.518, -5.035, 0.0], [1.286, -2.51, 35.893]], "species": ["Hf", "Hf", "Hf", "Ga", "Ga", "Hf", "H", "H", "H", "H", "C", "C", "C", "C", "C", "C", "C", "C", "C", "C", "C", "C", "C", "C", "C", "C", "C", "C", "C", "C", "C", "C", "C", "C", "C", "C", "C", "C", "C", "C", "C", "C", "C", "C", "C", "C", "C", "C", "C", "C", "C", "C", "C", "C", "C", "C", "C", "C", "C", "C", "C", "C", "C", "C", "C", "C", "C", "C", "C", "C", "C", "C", "C", "C", "C", "C", "C", "C", "C", "C", "C", "C", "C", "C", "C", "C", "C", "C", "C", "C", "C", "C", "C", "C", "C", "C", "C", "C", "H", "H", "H", "H", "Hf", "Ga", "Ga", "Hf", "Hf", "Hf", "Hf", "Ga", "Ga", "Hf"], "cartesian_positions_angstrom": [[-5.055, -3.566, -16.058], [-2.524, -1.469, -16.058], [-2.53, -5.035, -14.717], [-3.789, -2.518, -13.638], [-1.271, -2.517, -13.619], [-5.048, -5.034, -13.218], [-2.52, -3.801, -10.723], [-5.035, -1.239, -10.732], [-5.036, -3.771, -10.72], [-2.518, -1.269, -10.723], [-2.517, -4.228, -9.717], [-5.034, -0.812, -9.726], [-2.519, -0.814, -9.72], [-5.037, -4.226, -9.718], [-3.779, -1.169, -8.913], [-1.256, -1.168, -8.916], [-3.776, -3.867, -8.911], [-6.296, -3.868, -8.908], [-3.774, -2.518, -8.103], [-1.258, -2.516, -8.104], [-6.295, -5.038, -7.919], [-3.777, -5.038, -7.922], [-5.035, -2.518, -7.179], [-2.515, -2.518, -7.176], [-5.035, -5.034, -7.07], [-7.554, -5.035, -7.067], [-5.035, -3.761, -6.232], [-2.519, -3.76, -6.229], [-2.515, -1.272, -6.232], [-5.034, -1.276, -6.231], [-6.293, -3.764, -5.342], [-3.778, -3.763, -5.34], [-1.258, -1.274, -5.34], [-3.774, -1.273, -5.341], [-6.294, -5.036, -4.454], [-3.777, -5.036, -4.454], [-3.776, -2.517, -4.446], [-1.259, -2.52, -4.446], [-2.518, -5.036, -3.561], [-5.036, -5.036, -3.561], [-5.036, -2.518, -3.561], [-2.518, -2.518, -3.561], [-2.518, -3.777, -2.67], [-5.036, -3.777, -2.67], [-5.036, -1.259, -2.67], [-2.518, -1.259, -2.67], [-3.777, -1.259, -1.78], [-1.259, -1.259, -1.78], [-3.777, -3.777, -1.78], [-6.294, -3.777, -1.78], [-6.294, -5.036, -0.89], [-3.777, -5.036, -0.89], [-3.777, -2.518, -0.89], [-1.259, -2.518, -0.89], [-2.518, -2.518, 0.0], [-5.036, -2.518, 0.0], [-2.518, -5.036, 0.0], [-2.518, 0.0, 0.0], [-2.518, -1.259, 0.89], [-5.036, -1.259, 0.89], [-2.518, -3.777, 0.89], [-5.036, -3.777, 0.89], [-6.294, -3.777, 1.78], [-3.777, -3.777, 1.78], [-3.777, -1.259, 1.78], [-1.259, -1.259, 1.78], [-1.259, -2.518, 2.67], [-3.777, -2.518, 2.67], [-3.777, 0.0, 2.67], [-1.259, 0.0, 2.67], [-5.036, -5.036, 3.561], [-2.518, -5.036, 3.561], [-2.518, -2.518, 3.561], [-5.036, -2.518, 3.561], [-5.035, -3.791, 4.451], [-2.52, -1.245, 4.45], [-5.034, -1.245, 4.451], [-2.518, -3.791, 4.452], [-1.26, -1.241, 5.338], [-3.776, -1.25, 5.341], [-6.294, -3.788, 5.341], [-3.777, -3.789, 5.341], [-1.259, -2.514, 6.179], [-3.778, -2.52, 6.181], [-1.259, 0.001, 6.287], [-3.777, -0.001, 6.283], [-5.036, -2.519, 7.032], [-2.519, -2.518, 7.03], [-5.034, -0.0, 7.215], [-2.519, 0.001, 7.213], [-5.038, -3.686, 8.024], [-2.514, -3.684, 8.022], [-5.042, -1.351, 8.023], [-2.514, -1.35, 8.021], [-3.776, -3.333, 8.835], [-3.777, -1.704, 8.831], [-6.294, -3.328, 8.835], [-1.261, -1.71, 8.835], [-3.777, -3.79, 9.837], [-3.778, -1.248, 9.834], [-6.293, -3.753, 9.842], [-1.26, -1.284, 9.842], [-3.763, -2.51, 12.24], [-2.503, -5.027, 12.659], [-5.021, -5.029, 12.676], [-1.245, -2.51, 13.743], [-3.769, -1.042, 15.085], [-3.756, -3.978, 15.085], [-1.245, -2.51, 16.635], [-5.022, -5.027, 17.455], [-2.504, -5.027, 17.462], [-3.763, -2.51, 18.279]]}}], "notes_on_the_results": {"notes": ["the search could add or remove atoms at the chemical potentials given, as if from a reservoir, and the interface energy includes what that gained; had the two crystals been their only source, with pure elements left over, the same cells would give 2.15 J/m², or less if those elements reacted in turn"]}, "run_times": ["structure search with the learned potential PET-MAD (112 atoms): 786 s on 16 vCPUs (AMD EPYC).", "r²SCAN relaxation in our DFT code (112 atoms): 205 s on 16 vCPUs (AMD EPYC).", "r²SCAN single point in our DFT code (112 atoms): 392 s on 16 vCPUs (Intel Xeon)."]}